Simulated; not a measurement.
{"formula": "CaAuZn4", "space_group": "Cmcm", "property": "optical response and colour of a metal", "method": {"name": "r²SCAN", "program": "dft", "known_error": "In our tests on 21 metals, its reflectance near 633 nm missed the measured one by 4 percentage points in the median, but by 19 to 28 in copper, TiN and AuAl₂, and in an earlier test by 38 in VN."}, "notes": ["The spectrum is that of independent particles, without local fields or spin–orbit coupling. The free electrons' damping isn't calculated, but taken as 0.1 eV. The transitions between bands are smeared by 0.1 eV, and their lifetimes, which would smooth peaks and dips, are left out.", "A reflectance is a flat surface's at normal incidence, and the colour is that of its mirror reflection in daylight. They and ε are means over polarisations. The film is free-standing and has that mean ε, and the sunlight is AM1.5G. The sphere is far smaller than the wavelength, and a value for a range is a mean over photon energy.", "The lowest plasmon is taken as the first energy at which ε₁ rises through zero with an ε₂ under 2, or under 5 if that zero is sharp. The strongest peak of energy loss can lie far higher. Over 8 eV ε₁ often grazes zero, so the plasmon can be many eV wide, and another zero could have counted. Its energy hasn't been tested against measurement."], "structure": {"cell": {"a": 4.228, "b": 15.743, "c": 6.615}, "sites": [["Ca", "4c", 0, 0.3769, 0.25], ["Au", "4c", 0, 0.7331, 0.25], ["Zn", "4a", 0, 0, 0], ["Zn", "4c", 0, 0.5674, 0.25], ["Zn", "8f", 0, 0.1648, 0.0598]], "relaxed_in": "r²SCAN", "starting_structure": "a calculated one from the Alexandria database"}, "values": {"unscreened_plasma_energy_of_free_electrons_eV": 5.65, "least_unscreened_plasma_energy_over_polarisations_eV": 5.4, "polarisation_of_plasmon_and_onset": "along a", "lowest_plasmon_eV": 11.02, "interband_onset_eV": null, "reflectance_percent": {"450 nm": 74, "550 nm": 82, "633 nm": 82, "650 nm": 82}, "permittivity_at_633_nm": {"ε1": -23, "ε2": 14}, "interband_ε2": {"0.5 eV": 148, "0.75 eV": 72, "1 eV": 43, "1.25 eV": 33, "1.5 eV": 24, "2 eV": 13, "3 eV": 5.4, "5 eV": 4.4}, "plasmonic_quality_−ε1/ε2_at_633_nm": 1.6, "colour_CIELAB": {"L*": 92, "a*": -2, "b*": 5, "C*": 6}, "sunlight_absorbed_by_an_opaque_piece_percent": 19, "daylight_through_a_10_nm_film_percent": 27, "width_of_hyperbolic_range_eV": 0.0, "absorption_of_a_small_sphere_in_water_um2_per_um3": {"400 to 700 nm": 17, "700 to 1350 nm": 2.2}, "mean_interband_ε2_from_800_to_2500_nm": 55}, "ground_state": {"method": "r²SCAN", "program": "dft", "energy_above_hull_meV_per_atom": 122, "magnetic_order": "none"}, "notes_on_the_results": {"notes": ["The free electrons' plasma energy is 5.65 eV (6.0 along a, 5.5 along b and 5.4 along c). The plasmon is given for light polarised along a, where the crystal conducts best. With the transitions between bands, the lowest plasmon lies at 11.02 eV, where that polarisation's ε₁ rises through zero and ε₂, with the free electrons' part, is 1.1.", "For light polarised along a, the ε₂ of the transitions between bands is already over 1 at 0.3 eV, the lowest energy that is looked at, so no onset is given. A clear window, in which it stays under 1 just above the plasmon, is looked for only where the plasmon lies under 5 eV.", "At 633 nm, depending on the polarisation, it reflects 82% along a, 84% along b and 80% along c, a contrast of 5 points by the unrounded values.", "The absorption of a small sphere of it in water has no strong, clear peak between 0.5 and 5 eV, but rises to 103 μm² per μm³ by 5 eV. The sphere's plasmon needs ε₁ near −3.5 and a small ε₂."]}, "run_times": {"this_property": ["r²SCAN single point with independent-particle optics (12 atoms, 320 k-points, 80-point k-mesh for the optics, 155 bands, k·p interpolation between the k-points): 1.9 min on 4 vCPUs (Intel Xeon)."]}}